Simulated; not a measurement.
{"formula": "ScPd3Au3", "space_group": "R-3", "property": "optical response and colour of a metal", "method": {"name": "r²SCAN", "program": "dft", "known_error": "In our tests on 21 metals, its reflectance near 633 nm missed the measured one by 4 percentage points in the median, but by 19 to 28 in copper, TiN and AuAl₂, and in an earlier test by 38 in VN."}, "notes": ["The spectrum is that of independent particles, without local fields or spin–orbit coupling. The free electrons' damping isn't calculated, but taken as 0.1 eV. The transitions between bands are smeared by 0.1 eV, and their lifetimes, which would smooth peaks and dips, are left out.", "A reflectance is a flat surface's at normal incidence, and the colour is that of its mirror reflection in daylight. They and ε are means over polarisations. The film is free-standing and has that mean ε, and the sunlight is AM1.5G. The sphere is far smaller than the wavelength, and a value for a range is a mean over photon energy.", "r²SCAN puts the filled d bands of Au too high, so any transitions from them begin too low, in a true metal by some tenths of an eV.", "The lowest plasmon is taken as the first energy at which ε₁ rises through zero with an ε₂ under 2, or under 5 if that zero is sharp."], "values": {"unscreened_plasma_energy_of_free_electrons_eV": 3.71, "polarisation_of_plasmon_and_onset": "none, as they are those of the mean ε", "lowest_plasmon_eV": null, "interband_onset_eV": null, "reflectance_percent": {"450 nm": 54, "550 nm": 55, "633 nm": 57, "650 nm": 57}, "permittivity_at_633_nm": {"ε1": -1.5, "ε2": 22}, "interband_ε2": {"0.5 eV": 96, "0.75 eV": 41, "1 eV": 28, "1.25 eV": 26, "1.5 eV": 26, "2 eV": 21, "3 eV": 15, "5 eV": 6.5}, "plasmonic_quality_−ε1/ε2_at_633_nm": 0.07, "colour_CIELAB": {"L*": 79, "a*": 1, "b*": 1, "C*": 1}, "sunlight_absorbed_by_an_opaque_piece_percent": 40, "daylight_through_a_10_nm_film_percent": 22, "width_of_hyperbolic_range_eV": 0.0, "absorption_of_a_small_sphere_in_water_um2_per_um3": {"400 to 700 nm": 15, "700 to 1350 nm": 5.4}, "mean_interband_ε2_from_800_to_2500_nm": 37}, "structure": {"cell": {"a": 7.544, "c": 14.144}, "sites": [["Sc", "6c", 0, 0, 0.237], ["Pd", "18f", 0.0466, 0.2391, 0.9182], ["Au", "18f", 0.0433, 0.2416, 0.4165]], "relaxed_in": "r²SCAN", "starting_structure": "a calculated one from the Alexandria database"}, "ground_state": {"method": "r²SCAN", "program": "dft", "energy_above_hull_meV_per_atom": 60, "magnetic_order": "none"}, "notes_on_the_results": {"notes": ["The mean ε₁ first rises through zero at 8.93 eV, but with an ε₂ of 2.5 that is too damped to count as a plasmon. With such a loss a zero counts only if its width is under a fifth of its energy, and this one's width is more than that energy. The mean ε has no plasmon up to 24 eV.", "The mean ε₂ of the transitions between bands is already over 1 at 0.3 eV, the lowest energy that is looked at, so no onset is given.", "At 633 nm, by axis, ε is −3.2 + 21i across c and 1.8 + 23i along c. Depending on the polarisation, it reflects 57% across c and 55% along c, a contrast of 3 points by the unrounded values.", "The absorption of a small sphere of it in water has no strong, clear peak between 0.5 and 5 eV, but rises to 81 μm² per μm³ by 5 eV. The sphere's plasmon needs ε₁ near −3.5 and a small ε₂.", "From 1.45 eV to 2.25 eV, ε₁ is negative for one polarisation and positive for another. But to count as hyperbolic it has to be larger in size than ε₂ in both, and no such range is 0.05 eV wide. Within that stretch it comes nearest at 1.84 eV, where ε is −3.5 + 22i across c and 2.5 + 23i along c."]}, "run_times": {"this_property": ["r²SCAN single point with independent-particle optics (14 atoms, 7×7×7 k-mesh, 234 bands, k·p interpolation between the k-points): 2.4 min on 16 vCPUs (Intel Xeon)."]}}